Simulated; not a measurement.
{"formula": "Rb2AgYbCl6", "space_group": "Fm-3m", "property": "Bader charges", "method": {"name": "r²SCAN+rVV10, with Bader's analysis of the density", "program": "our DFT code", "known_error": "In our tests on over 100 crystals, our DFT code's and VASP's mean charges of an element differed by 0.01 e in the median, and by about 0.3 e at most, in perchlorates, where our DFT code's match a calculation with all the electrons."}, "notes": ["A Bader charge is not an oxidation state: in a salt it's usually smaller, and in an alloy it also counts how the atoms share the space.", "Our own script averages the atoms' charges, and gives any maximum of the density on a bond between two like atoms of a non-metal or metalloid to those atoms.", "The values leave out spin–orbit coupling.", "The remaining notes are on the crystal's structure and ground state.", "r²SCAN binds trivalent Yb too weakly, by about 0.6 eV for each Yb atom beyond its usual error, and divalent YbCl₂ by 0.4, in our tests against measurement. It also puts Yb's filled 4f levels too high, which narrows the gap of a compound of divalent Yb or closes it.", "Beside the open 4f shell of trivalent Ce, Eu or Yb, the gap in r²SCAN+rVV10 usually opens at the 4f levels, and was 4 to 8 times too narrow in our tests on five oxides.", "r²SCAN+rVV10 can choose the wrong magnetic order, or give one to a crystal that really has none."], "caution": "The crystal's structure or ground state is in some doubt; see the notes after the results.", "values": {"mean_charges_e": {"Rb": 0.9, "Ag": 0.7, "Yb": 1.99, "Cl": -0.75}, "mean_basin_volumes_Å3": {"Rb": 30.3, "Ag": 17.6, "Yb": 13.5, "Cl": 32.3}}, "structure": {"cell": {"a": 10.454}, "sites": [["Rb", "8c", 0.25, 0.25, 0.25], ["Ag", "4a", 0, 0, 0], ["Yb", "4b", 0.5, 0.5, 0.5], ["Cl", "24e", 0.2532, 0, 0]], "relaxed_in": "r²SCAN+rVV10", "starting_structure": "a guess, made by putting other elements into another crystal's structure, and relaxing or resizing it with learned potentials"}, "ground_state": {"method": "r²SCAN+rVV10", "program": "our DFT code", "energy_above_hull_meV_per_atom": 0, "magnetic_order": "antiferromagnetic"}, "notes_on_the_results": {"notes": ["The remaining notes are on the crystal's structure and ground state.", "A distortion to a lower symmetry strains the crystal by up to 0.5% and shifts atoms by up to 0.02 Å, which is averaged out in the structure that is given."]}, "run_times": {"this_property": ["Our DFT code, r²SCAN+rVV10 single point with Bader charges (20 atoms, 64 k-points, spin-polarised): 32 s on 16 vCPUs (Intel Xeon)."]}}